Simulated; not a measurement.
{"title": "Cl• breaking the Ge–Ge back bond of (*Ge)(*Si)(*SiCl)GeCl, on Si₀.₅Ge₀.₅(100)-(2×1), with one Cl on each dimer atom, at site 5", "sort": "a radical's attack on a back bond", "process": "chemical etching, by neutral molecules or atoms in a vacuum, with no ions, light or solvent", "equation": "(*Ge)(*Si)(*SiCl)GeCl + Cl(g) → (*Si)(*SiCl)GeCl₂ + *Ge•", "notation": "A star marks an atom that is bound to the rest of the solid, a dot a dangling bond, and (g) one molecule or atom in the gas.", "surface": "Si₀.₅Ge₀.₅(100)-(2×1), with one Cl on each dimer atom.", "molecules": ["Cl, chlorine atom"], "series": [{"series": "A radical breaks one of a surface atom's bonds (the surface: Si₀.₅Ge₀.₅(100)-(2×1), with one Cl on each dimer atom; the site: 5; the bond: to *Ge (a back bond); the atom's end groups: Cl; the atom's bonds to the solid: 3; the atom that the radical attacks: the reacting one)", "what_changes": "the etchant", "here": "Cl"}, {"series": "A radical breaks one of a surface atom's bonds (the etchant: Cl; the surface: Si₀.₅Ge₀.₅(100)-(2×1), with one Cl on each dimer atom; the site: 5; the atom's end groups: Cl; the atom's bonds to the solid: 3; the atom that the radical attacks: the reacting one; the kind of bond: one to the solid)", "what_changes": "the bond", "here": "to *Ge (a back bond)"}, {"series": "A radical breaks one of a surface atom's bonds (the etchant: Cl; the atom's end groups: Cl; the atom's bonds to the solid: 3; the atom that the radical attacks: the reacting one; the kind of bond: one to the solid)", "what_changes": "the surface and its site, and where an atom has unlike bonds the one that breaks", "here": "Si₀.₅Ge₀.₅(100)-(2×1), with one Cl on each dimer atom; site 5; (*Ge)(*Si)(*SiCl)GeCl; bond to *Ge (a back bond)"}, {"series": "A radical breaks one of a surface atom's bonds (the etchant: Cl; the surface: Si₀.₅Ge₀.₅(100)-(2×1), with one Cl on each dimer atom; the site: 5; the atom's end groups at first: Cl; the atom that the radical attacks: the reacting one; the kind of bond: one to the solid; the earlier steps' gas: Cl₂)", "what_changes": "the number of earlier steps on that atom, and where an atom has unlike bonds the one that breaks", "here": "0, (*Ge)(*Si)(*SiCl)GeCl, bond to *Ge (a back bond)"}, {"series": "A radical breaks one of a surface atom's bonds (the etchant: X; the surface: Si₀.₅Ge₀.₅(100)-(2×1), with one X on each dimer atom; the site: atom 54, (*Ge)(*Si)(*SiX)GeX; the bond: to *Ge (a back bond); the atom's end groups: X; the atom's bonds to the solid: 3; the atom that the radical attacks: the reacting one)", "what_changes": "the halogen X", "here": "Cl"}], "method": {"slab": "The slab was cut from the bulk crystal, with 7 atomic layers and an H-capped back. The lowest 2 layers and their H are held. For this record DFT relaxed all but the 32 held atoms of the slab's 80 (Ge₂₈Si₂₈H₁₆Cl₈), in a periodic cell of 11.07 by 11.07 Å at 90° (1.22 nm²) that is 27.5 Å high.", "dft": "Plane-wave PAW DFT, with a cutoff of 510 eV (around which the plane waves fade out), a 2×2 mesh of k-points shifted from Γ by 0.5 and 0.5 of a step, Gaussian smearing of 0.01 eV and a dipole correction. Each gas is one molecule in a box, at the same cutoff. Structures were converged on r²SCAN+rVV10's own forces, to 0.03 eV/Å unless a doubt says otherwise, by our optimiser, in which a learned potential only chooses the next point. Each energy is then a single point with a search for lower electronic states, magnetic ones included. The values in HSE06-D3(BJ), rev-vdW-DF2 and RPBE are such single points on r²SCAN+rVV10's structures, and not those methods' own minima or saddles. RPBE has no dispersion term, so can put a state that dispersion binds, as it does a large adsorbed molecule, far too high.", "search": "Paths were searched with the potential PET-MAD (PET-MAD-S 1.6, learned from r²SCAN without spin), with D3(BJ) added. From 1 choice of reacting atoms it relaxed 96 poses with the bonds half made, tried to climb from 4 of them to saddles, and drove the bonds from 10 other starts, and found 13 paths, repeats included. 3 of the lowest paths were then tried in DFT. The record gives one that runs downhill from the gas if there is one, and otherwise the lowest, preferring those without side reactions. Each saddle has a negative curvature in DFT, and was followed down on both sides. A lower path, or another reaction altogether, may exist. Any barrier between the gas and the path's start wasn't searched for in DFT. Beside those counts, a second search from 22 new starts, with another learned potential, offered DFT one further path. Paths that begin after some other reaction were refused. The lowest product was also sought by a second search, from new starts. Products with no other broken bond were also sought from every side of the bond. In a further try DFT led the etchant to the bond along 5 open lines, which PET-MAD had helped to choose. On a line, one of the etchant's atoms was held near points 0.2 Å apart while the rest relaxed roughly, and was then let go. Saddles were sought freely from the humps of any line that ended as asked. Of 5 starts, 2 gave the step's new bonds with no other change, and 3 took the etchant to another atom or bond. On 1 line of the former, the saddle that was found led elsewhere. That gave no whole path that could be used.", "zero_point_terms": "They are harmonic, from the vibrations of 9 atoms at and around the reacting bonds, with all the others held.", "warnings": "The optimiser's points go through the program's interface for dynamics, which can warn of a trajectory's energy whenever the search jumps to an unrelated structure. A real change of electronic state at a given structure shows against its single point, and is then listed as a doubt."}, "known_errors": ["For five abstractions of H from silanes and germane by H or Br atoms in the gas, whose measured activation energies are 0.03 to 0.22 eV, r²SCAN+rVV10 and HSE06-D3(BJ) gave no barrier, and CCSD(T) on r²SCAN+rVV10's paths was 67% too low, so all missed our mark. The highest step of one atom's removal didn't predict the measured activation energies of eight whole etches of Si and SiO₂, and missed our mark. Three of those, all by halogens or their atoms, had a stage for which no path to a stable product was found, and the other five were off by 0.8 eV on average (about 80%).", "In a random 44 steps with a whole barrier, a harder search from another seed moved that by a mean 0.04 eV (3%), and lowered no highest saddle by over 0.05 eV, but in two it found only a barrier 0.3 or 0.5 eV (5 or 48%) higher. Of eight with a partial or stray path, it lowered one by 1.05 eV (75% of those barriers' mean). Of 11 with no barrier, it gave a saddle in one. ", "Energies are electronic ones, extrapolated to no smearing, with no zero-point, thermal or entropy terms and no spin–orbit coupling. They hold for this slab and coverage, and the slab's size wasn't varied for this case."], "doubts": ["Semilocal DFT spreads an unpaired electron too widely, which usually lowers a radical's barriers, and can remove them.", "Spin–orbit coupling is left out. It lowers a free halogen atom more than a bound one, so energies from the gas are too low, slightly for Cl and most for I.", "The alloy is one random arrangement, with each layer half Ge and every dimer Si–Ge, whereas Ge gathers at a real face.", "Some of these results are doubtful; see the notes after them."], "reacting_bonds": {"mechanism_searched": "The radical binds to the reacting Ge atom, and the bond parts. An attack on the bond's other atom is another step.", "site_and_mechanism": "directly", "bonds_to_form": ["Ge54–Cl81"], "bonds_to_break": ["Ge54–Ge46"]}, "outcome": "Three saddles were found on the path. The etchant first binds elsewhere (Ge41–Cl81), so the path includes its moves there and back.", "values": [{"quantity": "barrier, on a path where the etchant first binds elsewhere", "definition": "The energy of saddle 3 less that of intermediate 3. It's the path's largest rise from a minimum to a later saddle. Each method takes its own largest such value, among the sound states that it calculated, so in rev-vdW-DF2 and RPBE it's from intermediate 1 to saddle 3.", "eV": {"r²SCAN+rVV10": 0.34, "HSE06-D3(BJ)": 0.38, "rev-vdW-DF2": 0.36, "RPBE": 0.37}, "agreement": "The slab's 3 methods with dispersion span 0.04 eV, or 12% of r²SCAN+rVV10's value.", "zero_point_term_to_add_eV": {"r²SCAN+rVV10": -0.02}}, {"quantity": "saddle's energy from the gas, on a path where the etchant first binds elsewhere", "definition": "The energy of saddle 1 less that of the reactants apart. It's negative where the saddle lies below the gas's level.", "eV": {"r²SCAN+rVV10": -0.29, "HSE06-D3(BJ)": -0.21, "rev-vdW-DF2": -0.41, "RPBE": 0.04}, "agreement": "The slab's 3 methods with dispersion agree on the sign, and span 0.20 eV, or 69% of r²SCAN+rVV10's value. RPBE, without dispersion, has the opposite sign to r²SCAN+rVV10.", "zero_point_term_to_add_eV": {"r²SCAN+rVV10": 0.01}}, {"quantity": "reverse barrier, on a path where the etchant first binds elsewhere", "definition": "The energy of saddle 1 less that of intermediate 3. It's the largest such rise on the way back from the path's end. Each method takes its own largest such value, among the sound states that it calculated, so in rev-vdW-DF2 and RPBE it's from intermediate 1 to saddle 1.", "eV": {"r²SCAN+rVV10": 1.3, "HSE06-D3(BJ)": 1.25, "rev-vdW-DF2": 1.34, "RPBE": 1.04}, "agreement": "The slab's 3 methods with dispersion span 0.09 eV, or 7% of r²SCAN+rVV10's value.", "zero_point_term_to_add_eV": {"r²SCAN+rVV10": -0.02}}, {"quantity": "largest rise, on a path where the etchant first binds elsewhere", "definition": "Each method's own largest rise from one state to a later one, between the reactants and the products, among the states that it calculated. In r²SCAN+rVV10 it's from intermediate 3 to saddle 3.", "eV": {"r²SCAN+rVV10": 0.34, "HSE06-D3(BJ)": 0.38, "rev-vdW-DF2": 0.36, "RPBE": 0.37}, "agreement": "The slab's 3 methods with dispersion span 0.04 eV, or 12% of r²SCAN+rVV10's value.", "zero_point_term_to_add_eV": {"r²SCAN+rVV10": -0.02}}, {"quantity": "adsorption energy", "definition": "The energy of the path's start less that of the reactants apart. It's negative where the gas binds, before it reacts. Only places near the reacting sites were searched.", "eV": {"r²SCAN+rVV10": -0.32, "HSE06-D3(BJ)": -0.24, "rev-vdW-DF2": -0.44, "RPBE": -0.12}, "agreement": "The slab's 3 methods with dispersion agree on the sign, and span 0.20 eV, or 62% of r²SCAN+rVV10's value. RPBE, without dispersion, has the same sign as r²SCAN+rVV10.", "zero_point_term_to_add_eV": {"r²SCAN+rVV10": 0.01}}, {"quantity": "reaction energy", "definition": "The energy of the path's end less that of the reactants apart. It's negative where the step releases energy. The product is the minimum in which this path ends, and may not be the lowest.", "eV": {"r²SCAN+rVV10": -1.31, "HSE06-D3(BJ)": -1.18, "rev-vdW-DF2": -1.39, "RPBE": -0.64}, "agreement": "The slab's 3 methods with dispersion agree on the sign, and span 0.21 eV, or 16% of r²SCAN+rVV10's value. RPBE, without dispersion, has the same sign as r²SCAN+rVV10.", "zero_point_term_to_add_eV": {"r²SCAN+rVV10": 0.02}}], "notes": ["A separate search over sites and conformers found no product of this equation alone that lies more than 0.05 eV below this path's.", "HSE06-D3(BJ)'s values are less sure, since the program warned of intermediate 3 (dispersion reference change).", "rev-vdW-DF2's values are less sure, since the program warned of saddle 3 (changed spin).", "RPBE's values are less sure, since the program warned of intermediate 3 and the path's end (changed spin)."], "states": {"about": "All of these are r²SCAN+rVV10's, unless a key names another method. An atom's number is its place in the cell, and a bonded neighbour is any atom within about 1.3 times the sum of the covalent radii, which at a saddle can be a mere contact. Energies count from the surface before the step, with any arriving gas far away. An imaginary wavenumber is from DFT's curvature along a direction that the optimiser's model gave, so its size is a lower limit. Bader's charges are left out where their basins were doubtful, and on a slab with covalent bonds between like atoms, where their signs can mislead. Löwdin's are on another scale, and are too positive by the electrons that their orbitals miss, as their mean shows. Atoms' moments are Hirshfeld's. A slab's gap and edges are those of the whole thin slab at its k-points, surface states and underside included, so they aren't the material's own. Those points omit Γ, so they can overstate even the slab's gap, and serve only to compare states. The dipole is the whole cell's, and is positive where its positive end is on top.", "in_order": [{"state": "the surface before the step", "is": "a minimum", "lengths_Å": {"Ge54–Ge46": 2.44}, "bonded_neighbours_Å": {"Ge46": "Si53 2.38, Ge54 2.44, Ge38 2.44, Ge33 2.45", "Ge54": "Cl78 2.16, Si43 2.41, Si55 2.47, Ge46 2.44"}, "loewdin_charges_e": {"Ge46": -0.04, "Ge54": 0.27, "mean of all atoms": 0.04}, "gap_eV": {"r²SCAN+rVV10": 1.48, "HSE06-D3(BJ)": 1.89}, "band_edges_from_the_vacuum_eV": {"r²SCAN+rVV10": {"highest_filled": -6.31, "lowest_empty": -4.83}, "HSE06-D3(BJ)": {"highest_filled": -6.61, "lowest_empty": -4.71}}, "dipole_e_Å": -0.9}, {"state": "the arriving gas", "is": "an atom of Cl", "bonded_neighbours_Å": {"Cl81": "none"}, "loewdin_charges_e": {"Cl81": 0.01, "mean of all atoms": 0.01}, "moments_muB": {"molecule": 1.0, "Cl81": 1.0}}, {"state": "the path's start", "is": "a minimum", "energy_eV": -0.32, "lengths_Å": {"Ge54–Cl81": 4.56, "Ge54–Ge46": 2.45}, "bonded_neighbours_Å": {"Ge46": "Si53 2.38, Ge54 2.45, Ge38 2.45, Ge33 2.45", "Ge54": "Cl78 2.19, Si43 2.41, Si55 2.48, Ge46 2.45", "Cl81": "none"}, "loewdin_charges_e": {"Ge46": -0.03, "Ge54": 0.25, "Cl81": -0.18, "mean of all atoms": 0.04}, "moments_muB": {"cell": 1.0, "Cl81": 0.75, "Cl78": 0.15}, "gap_eV": {"r²SCAN+rVV10": 0.32, "HSE06-D3(BJ)": 0.88}, "dipole_e_Å": -1.16}, {"state": "saddle 1", "is": "a saddle", "energy_eV": -0.29, "lengths_Å": {"Ge54–Cl81": 4.17, "Ge54–Ge46": 2.45}, "angles_deg": {"Ge46–Ge54–Cl81": 81}, "imaginary_wavenumber_per_cm": 38, "bonded_neighbours_Å": {"Ge46": "Si53 2.39, Ge54 2.45, Ge33 2.46, Ge38 2.46", "Ge54": "Cl78 2.19, Si43 2.41, Si55 2.47, Ge46 2.45", "Cl81": "none"}, "loewdin_charges_e": {"Ge46": -0.02, "Ge54": 0.25, "Cl81": -0.21, "mean of all atoms": 0.04}, "moments_muB": {"cell": 1.0, "Cl81": 0.72, "Cl78": 0.2}, "gap_eV": {"r²SCAN+rVV10": 0.47, "HSE06-D3(BJ)": 1.08}, "dipole_e_Å": -1.09}, {"state": "intermediate 1", "is": "a minimum", "energy_eV": -1.57, "lengths_Å": {"Ge54–Cl81": 3.68, "Ge54–Ge46": 2.45}, "bonded_neighbours_Å": {"Ge46": "Si53 2.39, Ge54 2.45, Ge38 2.48, Ge33 2.49", "Ge54": "Cl78 2.16, Si43 2.41, Si55 2.46, Ge46 2.45", "Cl81": "Ge41 2.29"}, "loewdin_charges_e": {"Ge46": 0.02, "Ge54": 0.28, "Cl81": -0.25, "mean of all atoms": 0.04}, "moments_muB": {"cell": 1.0, "Ge36": 0.31}, "gap_eV": {"r²SCAN+rVV10": 0.25, "HSE06-D3(BJ)": 0.0}, "dipole_e_Å": -0.99, "other_bonds_since_the_reactants": "Ge41–Cl81 formed"}, {"state": "saddle 2", "is": "a saddle", "energy_eV": -1.49, "lengths_Å": {"Ge54–Cl81": 3.53, "Ge54–Ge46": 2.45}, "angles_deg": {"Ge46–Ge54–Cl81": 46}, "imaginary_wavenumber_per_cm": 87, "bonded_neighbours_Å": {"Ge46": "Si53 2.39, Ge54 2.45, Ge33 2.51, Ge38 2.64, Cl81 2.54", "Ge54": "Cl78 2.16, Si43 2.41, Si55 2.46, Ge46 2.45", "Cl81": "Ge46 2.54, Ge41 2.56"}, "loewdin_charges_e": {"Ge46": 0.1, "Ge54": 0.27, "Cl81": -0.26, "mean of all atoms": 0.04}, "gap_eV": {"r²SCAN+rVV10": 0.0, "HSE06-D3(BJ)": 0.0}, "dipole_e_Å": -1.03, "other_bonds_since_the_reactants": "Ge41–Cl81 formed"}, {"state": "intermediate 2", "is": "a minimum", "energy_eV": -1.56, "lengths_Å": {"Ge54–Cl81": 3.46, "Ge54–Ge46": 2.46}, "other_bonds_since_the_reactants": "Ge46–Cl81 formed"}, {"state": "intermediate 3", "is": "a minimum", "energy_eV": -1.59, "lengths_Å": {"Ge54–Cl81": 3.49, "Ge54–Ge46": 2.47}, "bonded_neighbours_Å": {"Ge46": "Cl81 2.24, Si53 2.41, Ge54 2.47, Ge33 2.51", "Ge54": "Cl78 2.16, Si43 2.41, Si55 2.45, Ge46 2.47", "Cl81": "Ge46 2.24"}, "loewdin_charges_e": {"Ge46": 0.18, "Ge54": 0.26, "Cl81": -0.24, "mean of all atoms": 0.04}, "moments_muB": {"cell": 1.0, "Ge38": 0.37}, "gap_eV": {"r²SCAN+rVV10": 0.42, "HSE06-D3(BJ)": 0.72}, "dipole_e_Å": -0.99, "other_bonds_since_the_reactants": "Ge46–Cl81 formed, and Ge38–Ge46 parted"}, {"state": "saddle 3", "is": "a saddle", "energy_eV": -1.25, "lengths_Å": {"Ge54–Cl81": 2.48, "Ge54–Ge46": 2.67}, "angles_deg": {"Ge46–Ge54–Cl81": 62}, "imaginary_wavenumber_per_cm": 49, "bonded_neighbours_Å": {"Ge46": "Si53 2.38, Ge33 2.46, Ge38 2.48, Cl81 2.67", "Ge54": "Cl78 2.19, Cl81 2.48, Si43 2.42, Si55 2.54", "Cl81": "Ge54 2.48, Ge46 2.67"}, "loewdin_charges_e": {"Ge46": 0.08, "Ge54": 0.37, "Cl81": -0.26, "mean of all atoms": 0.04}, "moments_muB": {"cell": 1.0, "Cl81": 0.2, "Ge46": 0.18, "Ge54": 0.11}, "gap_eV": {"r²SCAN+rVV10": 0.38, "HSE06-D3(BJ)": 0.72}, "dipole_e_Å": -0.96}, {"state": "the path's end", "is": "a minimum", "energy_eV": -1.31, "lengths_Å": {"Ge54–Cl81": 2.2, "Ge54–Ge46": 3.08}, "bonded_neighbours_Å": {"Ge46": "Si53 2.38, Ge38 2.43, Ge33 2.43", "Ge54": "Cl81 2.20, Cl78 2.21, Si43 2.45, Si55 2.49", "Cl81": "Ge54 2.20"}, "loewdin_charges_e": {"Ge46": -0.02, "Ge54": 0.45, "Cl81": -0.19, "mean of all atoms": 0.04}, "moments_muB": {"cell": 1.0, "Ge46": 0.39}, "gap_eV": {"r²SCAN+rVV10": 0.51, "HSE06-D3(BJ)": 0.83}, "dipole_e_Å": -0.94}]}, "structures": {"about": "Positions in Å of the reacting groups and the atoms that hold them, with the vacuum along +z. The minima and saddles are r²SCAN+rVV10's. The slab is periodic in its plane, so two bonded atoms may be printed a cell apart.", "the path's start": "Ge33 2.73 5.49 12.60; Ge38 -0.01 8.32 12.38; Ge41 4.22 4.09 13.93; Si43 4.11 9.77 13.85; Ge46 1.29 6.95 13.94; Si53 -0.54 6.03 15.16; Ge54 2.24 8.89 15.08; Si55 0.46 10.62 15.08; Cl78 2.84 8.57 17.16; Cl81 2.73 6.51 18.95", "saddle 1": "Ge33 2.73 5.49 12.62; Ge38 0.01 8.30 12.40; Ge41 4.23 4.11 13.97; Si43 4.11 9.77 13.84; Ge46 1.29 6.94 14.00; Si53 -0.59 6.03 15.17; Ge54 2.24 8.92 15.08; Si55 0.46 10.63 15.07; Cl78 2.80 8.66 17.19; Cl81 2.67 6.18 18.20", "saddle 2": "Ge33 2.73 5.49 12.57; Ge38 0.04 8.27 12.41; Ge41 4.13 4.19 14.20; Si43 4.09 9.76 13.85; Ge46 1.39 6.87 14.19; Si53 -0.60 6.05 15.22; Ge54 2.23 8.96 15.16; Si55 0.44 10.65 15.07; Cl78 2.74 8.75 17.25; Cl81 2.75 5.55 15.88", "saddle 3": "Ge33 2.72 5.47 12.60; Ge38 0.00 8.35 12.36; Ge41 4.22 4.10 13.98; Si43 4.10 9.78 13.88; Ge46 1.28 6.94 13.95; Si53 -0.55 6.03 15.17; Ge54 2.29 9.02 15.29; Si55 0.37 10.66 15.06; Cl78 2.64 9.59 17.37; Cl81 3.16 6.77 15.84", "the path's end": "Ge33 2.73 5.47 12.59; Ge38 0.00 8.33 12.35; Ge41 4.22 4.09 13.93; Si43 4.11 9.79 13.93; Ge46 1.29 6.95 13.88; Si53 -0.51 6.02 15.13; Ge54 2.37 9.29 15.58; Si55 0.34 10.66 15.11; Cl78 2.82 10.56 17.33; Cl81 2.68 7.37 16.60"}, "notes_on_the_results": {"doubts": ["By intermediate 3, Ge38–Ge46 parted too. The equation doesn't show that, and the energies include it.", "In saddle 2 the total moment doesn't fit the number of electrons, since levels are partly filled over the k-points. That is no true spin state of one reacting site.", "At saddle 1 none of the step's own bonds is clearly forming or breaking: each is either well beyond a bond's length or little changed by the unstable mode, in which Cl81 moves most. So it's either a very loose saddle or that of another motion on the way, such as a group's turning. Values that rest on it are this path's, and a better path may lie lower.", "The single point of intermediate 1 has a force of 0.30 eV/Å, where the run that made its structure had 0.01.", "The program warned of the electronic state or energy of intermediate 1 (changed spin).", "The single point of intermediate 2 has a force of 0.30 eV/Å, where the run that made its structure had 0.01.", "The program warned of the electronic state or energy of intermediate 2 (changed spin).", "The program warned of the electronic state or energy of intermediate 3 (changed spin).", "The program warned of the electronic state or energy of the path's end (changed spin)."]}, "run_times": ["search for the step's paths with the learned potential PET-MAD and D3(BJ) (81 atoms): 2,649 s on 16 vCPUs (AMD EPYC).", "starts for a second search with the learned potential PET-MAD and D3(BJ) (81 atoms): 214 s on 8 vCPUs (AMD EPYC).", "searches for saddles and their ends with a learned potential, and not DFT (81 atoms): 119 s on one shared H100.", "single points on a second search's paths with the learned potential PET-MAD and D3(BJ) (81 atoms): 38 s on 4 vCPUs (AMD EPYC).", "r²SCAN+rVV10 relaxation, with the learned potential PET-MAD choosing the steps, 6 runs (80 to 81 atoms): 54 to 1,480 s each on 16 vCPUs (AMD EPYC, Intel Xeon).", "r²SCAN+rVV10 single point, with a search for lower electronic states, 20 runs (80 to 81 atoms): 100 to 702 s each on 16 vCPUs (AMD EPYC, AMD EPYC 9755, Intel Xeon).", "r²SCAN+rVV10 relaxation of a molecule in the DFT code, with the learned potential PET-MAD choosing the steps (1 atoms): 75 s on 8 vCPUs (AMD EPYC).", "r²SCAN+rVV10 single point of a molecule in the DFT code, with a search for lower electronic states (1 atoms): 127 s on 8 vCPUs (AMD EPYC).", "r²SCAN+rVV10 search for saddles and their ends in the DFT code, with the learned potential PET-MAD choosing the steps, 2 runs (81 atoms): 12,717 to 15,682 s each on 16 vCPUs (AMD EPYC).", "search for the lowest product with the learned potential PET-MAD and D3(BJ) (81 atoms): 141 s on 16 vCPUs (AMD EPYC).", "first guesses at the step's saddles with the learned potential PET-MAD and D3(BJ) (81 atoms): 101 s on 16 vCPUs (Intel Xeon).", "relaxations with a learned potential, and not DFT (81 atoms): 13 s on one shared H100.", "checks of the proposed structures with the learned potential PET-MAD and D3(BJ) (81 atoms): 19 s on 8 vCPUs (AMD EPYC).", "rev-vdW-DF2 single point of a molecule in the DFT code, with a search for lower electronic states (1 atoms): 102 s on 8 vCPUs (AMD EPYC).", "RPBE single point of a molecule in the DFT code, with a search for lower electronic states (1 atoms): 35 s on 8 vCPUs (AMD EPYC).", "HSE06-D3(BJ) single point of a molecule in the DFT code, with a search for lower electronic states (1 atoms): 33 s on 8 vCPUs (AMD EPYC).", "rev-vdW-DF2 single point, with a search for lower electronic states (80 atoms): 73 s on 16 vCPUs (AMD EPYC).", "RPBE single point, with a search for lower electronic states (80 atoms): 45 s on 16 vCPUs (AMD EPYC).", "HSE06-D3(BJ) single point, with a search for lower electronic states (80 atoms): 18 s on one H200.", "rev-vdW-DF2 single points on 7 structures in the DFT code, with a search for lower electronic states (81 atoms): 1,099 s on 16 vCPUs (AMD EPYC).", "RPBE single points on 7 structures in the DFT code, with a search for lower electronic states (81 atoms): 699 s on 16 vCPUs (AMD EPYC).", "HSE06-D3(BJ) single points on 7 structures in the DFT code, with a search for lower electronic states (81 atoms): 163 s on one H100.", "r²SCAN+rVV10 force constants by finite differences in the DFT code, 8 runs (80 to 81 atoms): 436 to 3,394 s each on 16 vCPUs (AMD EPYC, Intel Xeon).", "r²SCAN+rVV10 force constants by finite differences in the DFT code (1 atoms): 80 s on 8 vCPUs (AMD EPYC).", "search for open lines to the bond with the learned potential PET-MAD and D3(BJ) (81 atoms): 555 s on 16 vCPUs (Intel Xeon).", "r²SCAN+rVV10 search for a direct attack in the DFT code, with the learned potential PET-MAD choosing the steps, 5 runs (81 atoms): 1,987 to 5,667 s each on 16 vCPUs (AMD EPYC, Intel Xeon).", "search for an intact product with the learned potential PET-MAD and D3(BJ) (81 atoms): 622 s on 16 vCPUs (AMD EPYC)."]}